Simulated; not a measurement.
{"formula": "Sr3P2F", "space_group": "C2/c", "property": "core-level binding energy in X-ray photoemission", "of": {"line": "F 1s"}, "method": {"name": "HSE06 without the valence electrons' spin–orbit coupling, with a core electron taken out of one atom in a supercell of 72 atoms, and the valence electrons relaxed (ΔSCF)", "program": "dft", "known_error": "In our tests without moments, this calculation in HSE06 missed 25 measured lines of B to Ti by 0.45 eV on average, mostly on the low side."}, "notes": ["The hole leaves the supercell charged. The DFT code adds 0.29 eV for its periodic images, with the electrons' permittivity of 5.5 to 6.2 that it gives in r²SCAN.", "Counted from the valence band's top, an energy tells as much of that top as of the atom's charge, and a spectrum that is counted from the Fermi level would lie higher.", "The energies are the calculation's own, with no measured line to set their scale. In the supercell, the DFT code's search for a lower state of the electrons was off. Satellites, vibrations and surfaces are left out.", "The remaining notes are on the crystal's structure and ground state.", "The gap in r²SCAN+rVV10 is typically 20 to 30% too narrow, by our tests."], "structure": {"cell": {"a": 6.181, "b": 14.346, "c": 14.397, "beta": 100.33}, "sites": [["Sr", "4e", 0, 0.0017, 0.25], ["Sr", "4e", 0, 0.6168, 0.25], ["Sr", "8f", 0.1758, 0.3135, 0.3734], ["Sr", "8f", 0.2411, 0.0862, 0.013], ["P", "8f", 0.1418, 0.192, 0.8146], ["P", "8f", 0.2372, 0.1069, 0.4251], ["F", "8f", 0.2071, 0.4943, 0.3402]], "relaxed_in": "r²SCAN+rVV10", "starting_structure": "a calculated one from the Alexandria database"}, "values": {"binding_energy_from_the_valence_band_top_eV": 683.68, "counted_from": "the valence band's top"}, "ground_state": {"method": "r²SCAN+rVV10", "program": "dft", "energy_above_hull_meV_per_atom": 86, "magnetic_order": "none"}, "notes_on_the_results": {"notes": ["The same calculation in plain r²SCAN gives 684.94 eV. Part of that difference is the core's own, and alike in all of the element's crystals."]}, "run_times": {"this_property": ["HSE06 single point (24 atoms, 12 k-points): 45 s on 16 vCPUs (Intel Xeon).", "r²SCAN DFPT permittivity and Born charges with their ground state (24 atoms, 30 k-points, further k-points of its own for the field's response): 84 s on 16 vCPUs (Intel Xeon).", "pydefect, image-charge correction: 2 s on 4 vCPUs (AMD EPYC).", "HSE06 ΔSCF core-level binding energy from a ground state and a spin-polarised core-hole run (72 atoms, 4 k-points): 60 min on 32 vCPUs (Intel Xeon).", "r²SCAN+rVV10 single point (24 atoms, 12 k-points): 17 s on 4 vCPUs (Intel Xeon).", "r²SCAN single point (24 atoms, 12 k-points): 17 s on 4 vCPUs (Intel Xeon).", "r²SCAN ΔSCF core-level binding energy from a ground state and a spin-polarised core-hole run (72 atoms, 4 k-points): 63 s on 16 vCPUs (AMD EPYC).", "Together these used 33 vCPU-hours."]}}